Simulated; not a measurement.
{"formula": "Cs2NaFeCl6", "space_group": "Fm-3m", "property": "the optical frequencies, with the atoms that move in each", "method": {"name": "lattice dynamics at Γ, starting from the crystal as relaxed in vdW-DF-cx", "program": "VASP 6.6.1", "run_in": "vdW-DF-cx", "as_run": ["VASP calculated the vibrations at Γ from displacements in vdW-DF-cx, for the relaxed crystal, in its magnetic order and averaged over that order's domains."], "in_general": "The harmonic frequencies at the zone centre of the primitive cell are calculated in the ground state's own method and magnetic order, for a metal or an insulator. They leave out the longitudinal shift, anharmonicity and the rest of the zone, so they can't show that a crystal is stable. Against 15 or more crystals' measurements, r²SCAN's and HSE06's highest frequency was typically 2 or 3% off, more if soft. Our DFT code gives the force constants, or VASP the forces on displaced atoms, from which our own scripts take them. The scripts impose the crystal's symmetry and the acoustic sum rule, and find the modes."}, "values": {"lowest_optical_vibration_at_Γ_in_cm⁻¹": 51, "highest_vibration_at_Γ_without_the_longitudinal_shift_in_cm⁻¹": 284}, "structure": {"cell": {"a": 10.3}, "sites": [["Cs", "8c", 0.25, 0.25, 0.25], ["Na", "4a", 0, 0, 0], ["Fe", "4b", 0.5, 0.5, 0.5], ["Cl", "24e", 0.2677, 0, 0]], "relaxed_in": "vdW-DF-cx", "starting_structure": "a measured one from the Crystallography Open Database"}, "notes_on_the_results": {"notes": ["VASP calculated the vibrations at Γ from displacements in vdW-DF-cx, for the relaxed crystal, in its magnetic order and averaged over that order's domains.", "Optical vibrations at Γ in cm⁻¹, each with the element that has the largest share of its kinetic energy: 51 (×3, 99% Cs), 53 (×3, 100% Cl), 67 (×3, 52% Cs), 104 (×3, 100% Cl), 128 (×3, 48% Cl), 154 (×3, 99% Cl), 171 (×2, 100% Cl), 193 (×3, 52% Na), 243 (×3, 71% Cl), 284 (100% Cl). In a polar crystal these are the transverse frequencies.", "Each element's frequency in cm⁻¹, if one of its atoms moved in every primitive cell, all in step, with the other atoms held, as a root mean square over sites and directions: Cs 51, Na 162, Fe 181 and Cl 152. The root mean square of all the frequencies at Γ, with the three acoustic ones as zero, is 143 cm⁻¹."]}, "run_times": {"this_calculation": ["VASP, vdW-DF-cx forces in one displaced cell for Γ phonons, 32 runs (20 atoms, spin-polarised): from 6.7 min (72 k-points) to 70 min (256 k-points) on 16 vCPUs, summing to 10 h."]}}